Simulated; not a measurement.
{"formula": "RhGeSe", "space_group": "P2_1", "property": "electric field gradients and quadrupole couplings", "method": {"name": "r²SCAN", "program": "dft", "known_error": "In our tests on 74 crystals, 83 quadrupole couplings of various elements lay typically 10% from the measured ones, and within 25% four times in five, though small ones can be far off."}, "notes": ["The gradients are for atoms at rest. Vzz is the tensor's principal value of largest size. A coupling is the size of eQVzz/h, for the isotope's tabulated quadrupole moment Q (Stone, IAEA, INDC(NDS)-0833, 2021). A site's number counts its element's sites in the structure's order."], "caution": "Some of these results are doubtful; see the notes after them.", "structure": {"cell": {"a": 6.163, "b": 6.131, "c": 6.252, "beta": 114.68}, "sites": [["Ge", "2a", 0.15, 0, 0.1243], ["Ge", "2a", 0.345, 0.4949, 0.4286], ["Rh", "2a", 0.2694, 0.1385, 0.5417], ["Rh", "2a", 0.2787, 0.6394, 0.0426], ["Se", "2a", 0.155, 0.7544, 0.6221], ["Se", "2a", 0.3355, 0.2583, 0.936]], "relaxed_in": "r²SCAN", "starting_structure": "a guess, made by putting other elements into a known structure and scaling its cell"}, "values": {"sites": {"Ge1": {"Vzz_1e21_V_per_m2": 14.2, "asymmetry": 0.54, "Vzz_axis": "towards a neighbouring Se", "isotope": "73Ge", "quadrupole_coupling_size_MHz": 67.5, "highest_NQR_line_MHz": 11.0}, "Ge2": {"Vzz_1e21_V_per_m2": -19.5, "asymmetry": 0.17, "Vzz_axis": "at 18° to its shortest bond (to Rh)", "isotope": "73Ge", "quadrupole_coupling_size_MHz": 92.4, "highest_NQR_line_MHz": 15.4}, "Rh1": {"Vzz_1e21_V_per_m2": 6.44, "asymmetry": 0.16}, "Rh2": {"Vzz_1e21_V_per_m2": 8.53, "asymmetry": 0.83}, "Se1": {"Vzz_1e21_V_per_m2": -7.25, "asymmetry": 0.59}, "Se2": {"Vzz_1e21_V_per_m2": 10.0, "asymmetry": 0.4}}}, "ground_state": {"method": "r²SCAN", "program": "dft", "energy_above_hull_meV_per_atom": 60, "magnetic_order": "none"}, "notes_on_the_results": {"notes": ["By Löwdin's projections, Ge1's p orbital along the axis of Vzz holds 0.68 electrons, and the two across it 0.93 each on average; Ge2's p orbital along the axis of Vzz holds 1.01 electrons, and the two across it 0.73 each on average. These counts move charge from anions to cations, so they compare only between sites with like neighbours, and to about 0.03 electron. In our tests such counts followed large changes of a gradient, but not always those of about 10%.", "Where the asymmetry is near 1, Vzz's sign and axis say little.", "The remaining notes are on the crystal's structure and ground state.", "The crystal lies 60 meV per atom above another structure of this formula, one built by analogy in space group Pbca.", "In r²SCAN, a gap as narrow as this crystal's is often half the real one, or less."]}, "run_times": {"this_property": ["r²SCAN single point with electric field gradients (12 atoms, 180 k-points): 39 s on 4 vCPUs (AMD EPYC).", "r²SCAN single point (12 atoms, 180 k-points): 67 s on 4 vCPUs (AMD EPYC).", "Together these used 7.1 vCPU-minutes."]}}